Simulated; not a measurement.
{"formula": "Ag2Zn9Ga", "space_group": "P4/mmm", "property": "optical response and colour of a metal", "method": {"name": "r²SCAN", "program": "dft", "known_error": "In our tests on 21 metals, its reflectance near 633 nm missed the measured one by 4 percentage points in the median, but by 19 to 28 in copper, TiN and AuAl₂, and in an earlier test by 38 in VN."}, "notes": ["The spectrum is that of independent particles, without local fields or spin–orbit coupling. The free electrons' damping isn't calculated, but taken as 0.1 eV. The transitions between bands are smeared by 0.1 eV, and their lifetimes, which would smooth peaks and dips, are left out.", "A reflectance is a flat surface's at normal incidence, and the colour is that of its mirror reflection in daylight. They and ε are means over polarisations. The film is free-standing and has that mean ε, and the sunlight is AM1.5G. The sphere is far smaller than the wavelength, and a value for a range is a mean over photon energy.", "The lowest plasmon is taken as the first energy at which ε₁ rises through zero with an ε₂ under 2, or under 5 if that zero is sharp. The strongest peak of energy loss can lie far higher. Over 8 eV ε₁ often grazes zero, so the plasmon can be many eV wide, and another zero could have counted. Its energy hasn't been tested against measurement."], "structure": {"cell": {"a": 3.874, "c": 11.949}, "sites": [["Ag", "2g", 0, 0, 0.3313], ["Zn", "1c", 0.5, 0.5, 0], ["Zn", "2e", 0, 0.5, 0.5], ["Zn", "2h", 0.5, 0.5, 0.3367], ["Zn", "4i", 0, 0.5, 0.1653], ["Ga", "1a", 0, 0, 0]], "relaxed_in": "r²SCAN", "starting_structure": "a calculated one from the Alexandria database"}, "values": {"unscreened_plasma_energy_of_free_electrons_eV": 8.63, "least_unscreened_plasma_energy_over_polarisations_eV": 7.43, "polarisation_of_plasmon_and_onset": "across c", "lowest_plasmon_eV": 11.67, "interband_onset_eV": null, "reflectance_percent": {"450 nm": 80, "550 nm": 82, "633 nm": 90, "650 nm": 90}, "permittivity_at_633_nm": {"ε1": -32, "ε2": 11}, "interband_ε2": {"0.5 eV": 157, "0.75 eV": 93, "1 eV": 53, "1.25 eV": 31, "1.5 eV": 19, "2 eV": 9.2, "3 eV": 8.1, "5 eV": 2.0}, "plasmonic_quality_−ε1/ε2_at_633_nm": 3.0, "colour_CIELAB": {"L*": 93, "a*": 4, "b*": 3, "C*": 5}, "sunlight_absorbed_by_an_opaque_piece_percent": 12, "daylight_through_a_10_nm_film_percent": 21, "width_of_hyperbolic_range_eV": 0.0, "absorption_of_a_small_sphere_in_water_um2_per_um3": {"400 to 700 nm": 7.3, "700 to 1350 nm": 0.85}, "mean_interband_ε2_from_800_to_2500_nm": 62}, "ground_state": {"method": "r²SCAN", "program": "dft", "energy_above_hull_meV_per_atom": 64, "magnetic_order": "none"}, "notes_on_the_results": {"notes": ["The free electrons' plasma energy is 8.63 eV (9.2 across c and 7.4 along c). The plasmon is given for light polarised across c, where the crystal conducts best. With the transitions between bands, the lowest plasmon lies at 11.67 eV, where that polarisation's ε₁ rises through zero and ε₂, with the free electrons' part, is 1.0.", "Up to 8 eV, the mean ε₂ of the transitions between bands has a local peak of 13 at 2.5 eV. For light polarised across c, the ε₂ of the transitions between bands is already over 1 at 0.3 eV, the lowest energy that is looked at, so no onset is given. A clear window, in which it stays under 1 just above the plasmon, is looked for only where the plasmon lies under 5 eV.", "At 633 nm, depending on the polarisation, it reflects 91% across c and 88% along c, a contrast of 2 points by the unrounded values.", "The absorption of a small sphere of it in water has no strong, clear peak between 0.5 and 5 eV, but rises to 153 μm² per μm³ by 5 eV. The sphere's plasmon needs ε₁ near −3.5 and a small ε₂."]}, "run_times": {"this_property": ["r²SCAN single point with independent-particle optics (12 atoms, 324 k-points, 162-point k-mesh for the optics, 139 bands, k·p interpolation between the k-points): 2.8 min on 4 vCPUs (Intel Xeon)."]}}